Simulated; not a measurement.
{"formula": "TiW", "space_group": "P2_1/m", "property": "Raman spectrum", "method": {"name": "harmonic modes at Γ, from force constants by displacements in r²SCAN", "program": "The DFT code, with our own scripts for the modes and their symmetries", "known_error": "In our tests on 8 metals, half of 23 measured Raman lines were met within 2.1%, but three were 13 to 15% off."}, "notes": ["The lines' areas aren't calculated.", "Scattering by magnons is left out.", "The k-points can move a metal's low modes far: in our tests a denser mesh raised one by half in one metal, and made a large imaginary one real in another.", "The values leave out spin–orbit coupling."], "caution": "Some of these results are doubtful; see the notes after them.", "values": {"lines_allowed_by_symmetry": 6, "strongest_line_cm-1": null, "strongest_line_percent_of_area": null, "strongest_line_efficiency_1e-9_per_cm_per_sr": null, "total_efficiency_1e-9_per_cm_per_sr": null, "lines": [{"frequency_cm-1": 134, "symmetry": "Ag", "kinetic_energy_and_motion": "W 95%"}, {"frequency_cm-1": 139, "symmetry": "Bg", "kinetic_energy_and_motion": "W 95%"}, {"frequency_cm-1": 158, "symmetry": "Ag", "kinetic_energy_and_motion": "W 83%, Ti 17%"}, {"frequency_cm-1": 199, "symmetry": "Ag", "kinetic_energy_and_motion": "Ti 82%, W 18%"}, {"frequency_cm-1": 222, "symmetry": "Bg", "kinetic_energy_and_motion": "Ti 95%"}, {"frequency_cm-1": 267, "symmetry": "Ag", "kinetic_energy_and_motion": "Ti 95%"}], "optical_modes_by_where_symmetry_allows_them": {"Raman": "4Ag + 2Bg", "infrared": "Au + 2Bu"}}, "structure": {"cell": {"a": 2.747, "b": 4.503, "c": 5.299, "beta": 100.42}, "sites": [["Ti", "2e", 0.1435, 0.25, 0.3751], ["W", "2e", 0.6064, 0.25, 0.8809]], "relaxed_in": "r²SCAN", "starting_structure": "a calculated one from the Alexandria database"}, "ground_state": {"method": "r²SCAN", "program": "dft", "energy_above_hull_meV_per_atom": 48, "magnetic_order": "antiferromagnetic", "kind_of_order_is_decided_in_this_method": false}, "notes_on_the_results": {"notes": ["In r²SCAN the crystal has no gap, so any laser would be in resonance.", "A separate calculation of its harmonic spectrum, by frozen waves, found no imaginary mode at its own wavevectors.", "The remaining notes are on the crystal's structure and ground state.", "The magnetic order is undecided, since the lowest states are too close to rank with confidence. DFT often gives a metal weak moments that the real one lacks, so this one's may not be real."]}, "run_times": {"this_property": ["r²SCAN finite-difference Γ-point phonons with their ground state (4 atoms, 3,200 k-points, spin-polarised): 25 min on 16 vCPUs (Intel Xeon)."]}}